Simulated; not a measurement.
{"formula": "La4AuSe2S", "space_group": "P2/m", "property": "electric field gradients and quadrupole couplings", "method": {"name": "r²SCAN+rVV10", "program": "dft", "known_error": "These runs use's own PAW data, which differ from the ground state's."}, "notes": ["The gradients are for atoms at rest. Vzz is the tensor's principal value of largest size. A coupling is the size of eQVzz/h, for the isotope's tabulated quadrupole moment Q (Stone, IAEA, INDC(NDS)-0833, 2021). A site's number counts its element's sites in the structure's order.", "Spin–orbit coupling is left out, which can move the gradients at and beside Au. In our tests it moved some heavy elements' by next to nothing, and Bi's in Bi₂Se₃ by over half."], "caution": "Some of these results are doubtful; see the notes after them.", "structure": {"cell": {"a": 7.467, "b": 4.234, "c": 7.504, "beta": 109.48}, "sites": [["La", "2m", 0.2604, 0, 0.756], ["La", "2n", 0.251, 0.5, 0.2447], ["Au", "1a", 0, 0, 0], ["Se", "1f", 0, 0.5, 0.5], ["Se", "1g", 0.5, 0, 0.5], ["S", "1e", 0.5, 0.5, 0]], "relaxed_in": "r²SCAN+rVV10", "starting_structure": "a calculated one from the Alexandria database"}, "values": {"sites": {"La1": {"Vzz_1e21_V_per_m2": -4.3, "asymmetry": 0.28, "isotope": "139La", "quadrupole_coupling_size_MHz": 21.4, "highest_NQR_line_MHz": 4.55}, "La2": {"Vzz_1e21_V_per_m2": -2.19, "asymmetry": 0.34, "isotope": "139La", "quadrupole_coupling_size_MHz": 10.9, "highest_NQR_line_MHz": 2.31}, "Au": {"Vzz_1e21_V_per_m2": -23.4, "asymmetry": 0.72, "Vzz_axis": "towards a neighbouring La", "isotope": "197Au", "quadrupole_coupling_size_MHz": 309, "highest_NQR_line_MHz": 167}, "Se1": {"Vzz_1e21_V_per_m2": 1.82, "asymmetry": 0.5}, "Se2": {"Vzz_1e21_V_per_m2": -1.98, "asymmetry": 0.09}, "S": {"Vzz_1e21_V_per_m2": 0.83, "asymmetry": 0.84, "isotope": "33S", "quadrupole_coupling_size_MHz": 1.39, "highest_NQR_line_MHz": 0.774}}}, "ground_state": {"method": "r²SCAN+rVV10", "program": "dft", "energy_above_hull_meV_per_atom": 46, "magnetic_order": "none"}, "notes_on_the_results": {"notes": ["By Löwdin's projections in the DFT code, Au's d orbitals hold 9.53 electrons, and dxy + dx²−y² − (dxz + dyz)/2 − dz² is −0.01, with z along the axis of Vzz. These counts move charge from anions to cations, so they compare only between sites with like neighbours, and to about 0.03 electron. A positive imbalance makes Vzz more positive, but uneven p orbitals, which aren't counted, often outweigh it.", "The gradient at Au is less sure than the known error says. Those of linear gold(I) were 11 to 38% too small, and those of square-planar gold(III) up to 1.9 mm/s off, most of all where the measured one is near zero.", "At La1, La2, Se1, Se2 and S, a coarser mesh of k-points may change the gradient by up to a quarter, or by 0.04 × 10²¹ V/m² where it is small.", "Where the asymmetry is near 1, Vzz's sign and axis say little."]}, "run_times": {"this_property": ["r²SCAN+rVV10 single point with electric field gradients (8 atoms, 1,760 k-points): 34 s on 16 vCPUs (Intel Xeon).", "r²SCAN+rVV10 single point with electric field gradients on a coarser k-mesh as a check (8 atoms, 864 k-points): 66 s on 4 vCPUs (Intel Xeon).", "r²SCAN+rVV10 single point (8 atoms, 384 k-points): 19 s on 16 vCPUs (AMD EPYC).", "Together these used 19 vCPU-minutes."]}}